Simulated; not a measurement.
{"formula": "Ba2AlSn3", "space_group": "Cm", "property": "Bader charges", "method": {"name": "r²SCAN, with Bader's analysis of the density", "program": "our DFT code", "known_error": "In our tests on over 100 crystals, our DFT code's and VASP's mean charges of an element differed by 0.01 e in the median, and by about 0.3 e at most, in perchlorates, where our DFT code's match a calculation with all the electrons."}, "notes": ["Sites are numbered by element in the order of the structure's list, and are given only where an element's atoms differ by 0.05 e or more.", "A Bader charge is not an oxidation state: in a salt it's usually smaller, and in an alloy it also counts how the atoms share the space.", "Our own script averages the atoms' charges, and gives any maximum of the density on a bond between two like atoms of a non-metal or metalloid to those atoms.", "Electrons between the atoms, as in an electride, count as an atom's unless the density has a maximum there.", "The values leave out spin–orbit coupling."], "structure": {"cell": {"a": 13.6, "b": 4.664, "c": 8.09, "beta": 126.39}, "sites": [["Ba", "2a", 0, 0, 0], ["Ba", "2a", 0.4943, 0, 0.5012], ["Al", "2a", 0.2094, 0, 0.8815], ["Sn", "2a", 0.2876, 0, 0.6367], ["Sn", "2a", 0.6994, 0, 0.3698], ["Sn", "2a", 0.7792, 0, 0.1043]], "relaxed_in": "r²SCAN", "starting_structure": "a calculated one from the Alexandria database"}, "values": {"mean_charges_e": {"Ba": 1.22, "Al": 0.47, "Sn": -0.97}, "charges_of_unlike_sites_e": {"Sn1": -0.98, "Sn2": -0.6, "Sn3": -1.33}, "mean_basin_volumes_Å3": {"Ba": 30.7, "Al": 23.5, "Sn": 40.5}}, "ground_state": {"method": "r²SCAN", "program": "our DFT code", "energy_above_hull_meV_per_atom": 37, "magnetic_order": "none"}, "run_times": {"this_property": ["Our DFT code, r²SCAN single point with Bader charges (6 atoms, 432 k-points): 34 s on 4 vCPUs (AMD EPYC)."]}}